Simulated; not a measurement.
{"formula": "SrCu2F8", "space_group": "I422", "property": "large polarons", "method": {"name": "r²SCAN, by Fröhlich's model and Feynman's solution of it, from the band masses, the Born charges and the vibrations at Γ", "program": "dft", "known_error": "In our tests on six simple semiconductors and halides, the electrons' coupling lay within 20% of the value that follows from measurements in five (listed by Devreese, arXiv:cond-mat/0004497) and was half of it in CuCl (whose measured phonon we took from memory), and holes, edges of d or f bands and compounds of Pb, Bi or Po weren't tested."}, "notes": ["Masses are in electron masses, at the polar phonons' energy from each band edge, and α is the Fröhlich coupling. The model leaves out short-range forces, which can trap a carrier whatever its α.", "Here k is in the reciprocal vectors of the cell that is given.", "The remaining notes are on the crystal's structure and ground state.", "In our tests on oxides and fluorides of Cu or Ag that is beyond divalent, the gap in r²SCAN was typically 45 to 65% narrower than HSE06's, which may itself be too wide."], "caution": "Some of these results are doubtful; see the notes after them.", "values": {"electron_frohlich_coupling": null, "electron_polaron_binding_meV": null, "electron_polaron_mass_m_e": null, "hole_frohlich_coupling": null, "hole_polaron_binding_meV": null, "hole_polaron_mass_m_e": null, "mean_longitudinal_polar_phonon_meV": null}, "structure": {"cell": {"a": 5.426, "c": 10.891}, "sites": [["Sr", "2a", 0, 0, 0], ["Cu", "4d", 0, 0.5, 0.25], ["F", "16k", 0.1596, 0.3334, 0.8626]], "relaxed_in": "r²SCAN", "starting_structure": "a calculated one, made by putting other elements into a structure from the Materials Project or the Crystallography Open Database and relaxing it with the learned potential PET-OMat"}, "ground_state": {"method": "r²SCAN", "program": "dft", "energy_above_hull_meV_per_atom": 61, "magnetic_order": "none"}, "notes_on_the_results": {"notes": ["A vibration at Γ is imaginary, at 35i cm⁻¹, so the crystal would distort. That vibration's kinetic energy is 96% F.", "ε∞ is 2.46. What follows is for the undistorted crystal, and leaves out any vibration that stays imaginary with the long wave's own field. By the others, 1/ε∞ − 1/ε₀, as a mean over directions, is 0.195. The longitudinal polar modes that screen most lie between 15 and 87 meV. One mean stands for them only roughly. Of all this, only ε∞ counts as a value.", "Electrons, at the zone-boundary point k = (0.5, 0.5, 0): the conductivity mass is 4.7, and α uses ⟨√m⟩² = 5.3. Summed over the polar modes, α is 9.41, and with a mean phonon of 34 meV the length √(ħ/2mω) is 4.6 Å. The polaron is bound by 423 meV, and its mass is 780. With the band's anisotropy, the coupling is taken to add to the polaron's mass as α = 10.78 would in a round band. By direction and band, the masses run from about 2.4 to 8.8 or more, so one mass stands for them only roughly. The polaron's binding and mass are unsure, since so strongly coupled a carrier may well trap itself and hop, which a large polaron's model doesn't describe. None of these numbers for the electrons counts as a value, since the crystal would distort.", "Holes, at the zone-boundary point k = (0, 0, 1): the conductivity mass is 6.4, and α uses ⟨√m⟩² = 7.6. Summed over the polar modes, α is 10.94, and with a mean phonon of 35 meV the length √(ħ/2mω) is 3.8 Å. The polaron is bound by 545 meV, and its mass is 4000. With the band's anisotropy, the coupling is taken to add to the polaron's mass as α = 14.25 would in a round band. By direction and band, the masses run from about 4.2 to 42 or more, so one mass stands for them only roughly. The polaron's binding and mass are unsure, since so strongly coupled a carrier may well trap itself and hop, which a large polaron's model doesn't describe. None of these numbers for the holes counts as a value, since the crystal would distort.", "The remaining notes are on the crystal's structure and ground state.", "Another structure of this formula, one from Alexandria in space group C2, lies 7 meV per atom below the crystal."]}, "run_times": {"this_property": ["r²SCAN DFPT Γ-point phonons, permittivity and Born charges with their ground state (11 atoms, 5×5×5 k-mesh, further k-points of its own for the field's response): 30 s on 16 vCPUs (AMD EPYC).", "r²SCAN single point with band energies, 4 runs (11 atoms, 75 k-points): from 7 s (bands at 5 k-points) to 13 s (bands at 49 k-points) on 4 vCPUs (AMD EPYC), summing to 40 s.", "Together these used 11 vCPU-minutes."]}}